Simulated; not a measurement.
{"subject": "Diffusion of one Mn adatom on Rh(111) under 1.5% of biaxial tension", "series": ["Adatoms on Rh(111) under 1.5% of biaxial tension, in which the adatom changes", "Mn adatoms on Rh(111), under strain, in which the biaxial strain changes"], "substrate": "The cell has Rh₆₄ and one adatom, in 10.85 × 10.85 Å at 60°, and is 22.1 Å high. It was cut from the fcc crystal (a = 3.780 Å in PBEsol), with close-packed rows along x, and its lowest 32 atoms are held. The clean slab was relaxed in each semilocal method, also from one random shake, which found nothing lower by over 0.02 eV. No other reconstruction was tried, whatever the real face does.", "method": {"PBEsol": "Plane-wave PAW in the DFT code, with a cutoff of 420 eV (the middle of a smooth one), 3 × 3 k-points centred on Γ, Gaussian smearing of 0.15 eV extrapolated to zero, and a dipole correction. Spin is collinear, with a free moment. Each site and saddle is converged to 0.03 eV/Å on DFT's own forces, and each saddle's DFT curvature along its path is negative or nearly zero, unless a doubt says otherwise. Forces had an SCF tolerance of 1e-6 eV an atom, which is looser than the default. Each energy had the default, and the program's search for lower electronic states. In a magnetic slab that search keeps the order of the slab's moments.", "r²SCAN+rVV10": "Converged in the same way at its own lattice constant (+0.2%), with a cutoff of 510 eV. Its points began at PBEsol's, and it had no search of its own for other sites or paths.", "RPBE": "Converged in the same way at its own lattice constant (+1.9%), with a cutoff of 420 eV. Its points began at PBEsol's, and it had no search of its own for other sites or paths.", "search": "The learned potential PET-OMat-S v1.0.0, corrected to this case's 10 PBEsol points, proposed the structures. From 6 unlike places it found 2 sites and traced 2 paths between sites, and 4 exchanges with one surface atom, of which DFT followed the lowest if it came within about 0.6 eV of the hops. Every energy here is DFT's, but which sites a saddle joins, and the stability of each point in other directions, rest on that corrected potential. An exchange that DFT didn't follow can still end far below the adatom's lowest site.", "left_out": "The energies have no zero-point or thermal part, and no spin–orbit coupling. The cell is neutral, and the surface has no defects but those named."}, "known_errors": ["No measurement on a strained, capped, alloyed or partly covered metal was compared. Against 87 measured barriers on flat faces, mostly of metals, r²SCAN+rVV10's median error is 26% (0.08 eV), more often too high than too low, which misses our mark of 20%. Between cases that share an adatom or a substrate and differ by over 0.1 eV, it has the right order in 169 of 186 pairs, with a mean error of 47% of the mean difference. The measurements have errors too, and those of different laboratories sometimes differ severalfold. On the 67 that all three have, the median errors are 25% in r²SCAN+rVV10, 26% in PBEsol and 19% in RPBE.", "Against 26 measured adsorption energies of metal atoms, nearly all on metals, r²SCAN+rVV10's median error is 26% (0.53 eV; always guessing the measured median gives 15%), and it binds too strongly in 21. That misses our mark of 10%.", "A harder search from other starts, begun on another potential, was made for 24 random cases of this sort. It changed none of 31 barriers by over 0.03 eV, and 2 more had a value in only one of the searches. Rearranged structures are only met by chance, and it met one over 0.1 eV below the usual search's lowest in 1 of those cases. In one its lowest site was 1.6 eV (20%) higher.", "In 15 random cases on flat metals, two more layers with a finer k-mesh and more vacuum changed barriers by a mean of 0.01 eV (2% of their mean size) and at most 0.03 eV, and adsorption energies by a mean of 0.04 eV (1% or less of their mean size) and at most 0.14 eV. In 1 case the larger cell gave no barrier. In one more the two cells' lowest sites were unlike structures, 2.8 eV apart.", "In 11 random cases on flat metals, a wider cell changed barriers by a mean of 0.01 eV (3% of their mean size) and at most 0.07 eV, and adsorption energies by a mean of 0.04 eV (1% of their mean size) and at most 0.11 eV. In one more the two cells' lowest sites were unlike structures, 1.1 eV apart."], "meanings": "An adsorption energy is from the clean slab and the free atom, and is negative where the atom binds. A barrier for hopping is the highest saddle on the lowest route that was found from the adatom's lowest site to a copy of it, less that site's energy. A structure counts as rearranged, and not as a site, if an atom of the slab has left its place, or if the adatom lies over 2 Å below where it would touch the slab from above (by covalent radii).", "doubts": ["Some of these results are doubtful; see the notes after them."], "energies_eV": {"barrier for hopping, in the easiest direction": {"PBEsol": 0.152, "r²SCAN+rVV10": 0.121, "RPBE": 0.122}, "adsorption energy": {"PBEsol": -4.025, "r²SCAN+rVV10": -3.753, "RPBE": -3.087}}, "agreement_between_methods": ["The barrier for hopping spans 0.031 eV among these 3 methods, or 24% of their mean size.", "The adsorption energy spans 0.938 eV among these 3 methods, or 26% of their mean size.", "They agree on the sign of each energy that more than one of them gives."], "rates_per_second": {"about": "At 25, 100, 250 and 400 °C, for crossing one copy of that saddle from the site that its barrier counts from, by transition-state theory with no tunnelling or recrossing. Every method takes PBEsol's prefactors, which treat the adatom alone, on a held slab, as a quantum harmonic oscillator. The prefactors haven't been checked against measurements, and an error of 0.1 eV in a barrier changes a rate 49-fold at 25 °C and 5.6-fold at 400 °C.", "hopping, in the easiest direction": {"prefactor": "2.3e12, 2.3e12, 2.3e12, 2.3e12 (from vibrations of 3.1, 3.1 and 5.8 THz at the site, and 4.0 and 6.0 THz across the saddle)", "note": "The barrier is under 3 kT from 250 °C in r²SCAN+rVV10 and RPBE, and from 400 °C in PBEsol. The motion is then no longer by separate hops, and the rate is only a scale.", "PBEsol": "6.1e9, 2.0e10, 7.8e10, 1.6e11", "r²SCAN+rVV10": "2.0e10, 5.2e10, 1.5e11, 2.8e11", "RPBE": "2.0e10, 5.1e10, 1.5e11, 2.8e11", "fastest_over_slowest": "3.3, 2.6, 2, 1.7"}}, "routes_in_PBEsol": {"barrier for hopping, in the easiest direction": "Routes of this height span the whole plane. On the corrected potential one of them has 2 moves, of 1.6 and 1.6 Å, and advances by (-1.4, 2.4) Å."}, "sites_and_saddles_in_PBEsol": {"lowest site": {"place": "an hcp hollow (above an atom of the second layer)", "nearest_neighbours_A": "3 Rh at 2.44", "height_over_the_clean_slab's_outermost_atom_A": 1.83, "most_displaced_atom_of_the_slab": "Rh, by 0.08 Å", "adatom's_Bader_charge_e": 0.62, "adatom's_Hirshfeld_moment_muB": 4.14, "cell's_moment_muB": 4.08, "change_in_the_work_function_eV": -0.59, "atoms_around_the_adatom_A": "Mn 0.00 0.00 0.00; Rh 1.42 0.82 -1.81; Rh -1.42 0.82 -1.81; Rh 0.00 -1.64 -1.81; Rh 2.72 -1.57 -1.82; Rh 0.00 3.14 -1.82; Rh -2.72 -1.57 -1.82; Rh 0.00 0.00 -3.95"}, "saddle of the hop": {"energy_over_the_lowest_site_eV": 0.152, "place": "a bridge", "nearest_neighbours_A": "2 Rh at 2.37", "height_over_the_clean_slab's_outermost_atom_A": 1.88, "most_displaced_atom_of_the_slab": "Rh, by 0.10 Å", "adatom's_Bader_charge_e": 0.62, "adatom's_Hirshfeld_moment_muB": 4.22, "cell's_moment_muB": 4.17, "change_in_the_work_function_eV": -0.63, "adatom's_rough_share_of_the_motion_along_the_path": 0.97, "atoms_around_the_adatom_A": "Mn 0.00 0.00 0.00; Rh 0.64 1.31 -1.87; Rh -0.81 -1.21 -1.87; Rh 1.92 -1.11 -1.82; Rh -2.11 1.22 -1.83; Rh 3.31 1.23 -1.87; Rh 0.59 -3.49 -1.87; Rh -0.77 0.44 -4.00; Rh -0.77 3.59 -1.87; Rh -3.50 -1.13 -1.87"}, "other site 1": {"energy_over_the_lowest_site_eV": 0.074, "place": "an fcc hollow (above no atom of the second layer)", "nearest_neighbours_A": "2 Rh at 2.45, 1 Rh at 2.46", "height_over_the_clean_slab's_outermost_atom_A": 1.88, "most_displaced_atom_of_the_slab": "Rh, by 0.06 Å", "adatom's_Bader_charge_e": 0.63, "adatom's_Hirshfeld_moment_muB": 4.2, "cell's_moment_muB": 4.13, "change_in_the_work_function_eV": -0.63, "atoms_around_the_adatom_A": "Mn 0.00 0.00 0.00; Rh 0.00 1.62 -1.85; Rh -1.40 -0.81 -1.85; Rh 1.40 -0.81 -1.85; Rh -2.71 1.57 -1.86; Rh 0.00 -3.14 -1.86; Rh 2.72 1.57 -1.86"}}, "clean_surface": {"work_function_eV": {"PBEsol": 5.25, "r²SCAN+rVV10": 5.15, "RPBE": 4.92}, "top_layer's_d_band_centre_from_the_Fermi_level_eV": {"PBEsol": {"Rh": -1.77}}, "largest_Hirshfeld_moment_of_an_atom_muB": {"PBEsol": 0.0, "r²SCAN+rVV10": 0.61, "RPBE": 0.0}}, "free_atom": {"moment_muB": {"PBEsol": 5.0, "r²SCAN+rVV10": 5.0, "RPBE": 5.0}}, "notes_on_the_results": {"doubts": ["The clean slab is magnetic in r²SCAN+rVV10 (up to 0.61 μB on an atom), but not in PBEsol and RPBE. That magnetism may be an error of the functional, which its values then carry."]}, "run_times": ["r²SCAN+rVV10 relaxation of a bulk metal in the DFT code (1 atoms): 9 s on 8 vCPUs (AMD EPYC).", "r²SCAN+rVV10 relaxation of a clean slab (64 atoms): 1,048 s on 16 vCPUs (AMD EPYC).", "PBEsol relaxation of a bulk metal in the DFT code (1 atoms): 8 s on 8 vCPUs (AMD EPYC).", "PBEsol relaxation of a clean slab, 2 runs (64 atoms): 45 to 231 s each on 16 vCPUs (AMD EPYC).", "search for sites and paths on the learned potential PET-OMat-S v1.0.0 (65 atoms): 124 s on 8 vCPUs (AMD EPYC).", "PBEsol single points that steer the search in the DFT code, 2 runs (65 atoms): 13 to 16 s each on one H100.", "search for sites and paths on the learned potential PET-OMat-S v1.0.0, corrected to the DFT points so far, 2 runs (65 atoms): 66 to 213 s each on 8 vCPUs (AMD EPYC, Intel Xeon).", "PBEsol points that settle a minimum, and its search for lower states, in the DFT code, 2 runs (65 atoms): 31 to 36 s each on one H100.", "PBEsol points that settle a saddle, and its search for lower states, in the DFT code (65 atoms): 29 s on one H100.", "PBEsol single point of a clean slab, with the search for lower states, in the DFT code (64 atoms): 349 s on 16 vCPUs (AMD EPYC).", "PBEsol states of a free atom in the DFT code (1 atoms): 10 s on 8 vCPUs (AMD EPYC).", "PBEsol single points for the adatom's vibrations in the DFT code, 2 runs (65 atoms): 26 to 28 s each on one H100.", "r²SCAN+rVV10 single point of a clean slab, with the search for lower states, in the DFT code (64 atoms): 27 s on one H100.", "r²SCAN+rVV10 states of a free atom in the DFT code (1 atoms): 39 s on 8 vCPUs (AMD EPYC).", "r²SCAN+rVV10 points that settle a minimum, and its search for lower states, in the DFT code, 2 runs (65 atoms): 45 to 50 s each on one H100.", "r²SCAN+rVV10 points that settle a saddle, and its search for lower states, in the DFT code (65 atoms): 53 s on one H100.", "RPBE relaxation of a bulk metal in the DFT code (1 atoms): 8 s on 8 vCPUs (AMD EPYC).", "RPBE relaxation of a clean slab, 2 runs (64 atoms): 99 to 370 s each on 16 vCPUs (AMD EPYC, Intel Xeon).", "RPBE single point of a clean slab, with the search for lower states, in the DFT code (64 atoms): 243 s on 16 vCPUs (AMD EPYC).", "RPBE states of a free atom in the DFT code (1 atoms): 13 s on 8 vCPUs (AMD EPYC).", "RPBE points that settle a minimum, and its search for lower states, in the DFT code, 2 runs (65 atoms): 30 s each on one H100.", "RPBE points that settle a saddle, and its search for lower states, in the DFT code (65 atoms): 37 s on one H100."]}